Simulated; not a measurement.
{"formula": "RuIrSi2", "space_group": "Cm", "property": "relaxed structure and formation energy", "method": {"name": "r²SCAN", "program": "our DFT code", "known_error": "On alloys and other crystals with few anions or none in our tests, it missed measured formation enthalpies by 0.05 eV per atom and volumes by 1.5% on average. Its competing phases and elements may have used any of our builds. Put on one zero, their energies agreed within 0.13 meV per atom in nine of ten, but about one magnetic run in fifty ended in another state."}, "notes": ["A learned potential took the relaxation's first steps, and DFT finished it. No distortion of lower symmetry was looked for, except any that an order of spins or orbitals brings, so the crystal may be unstable against one.", "The values with spin–orbit coupling rest on a further run, with no atom moved. All the others leave it out. In our tests on six compounds, our DFT code and VASP differed by 0.01 eV per atom on average in the coupling's effect on the formation energy.", "The hull is built from a list of measured and predicted phases of these elements, in the same method. Most of those were relaxed by a learned potential and then loosely by DFT, which in a few left the potential's cell as it was.", "In our tests the cohesive energies of 22 transition metals missed by 0.4 eV per atom on average, and a compound carries its elements' errors in proportion.", "The states at the Fermi level are averaged over about 0.1 eV.", "A label such as Si1 counts that element's sites, in the structure's order.", "The formation energy is relative to hcp Ru, fcc Ir and diamond Si.", "Our list of phases has no other structure of this formula, so none was compared."], "structure": {"cell": {"a": 8.669, "b": 2.887, "c": 4.264, "beta": 104.18}, "sites": [["Ru", "2a", 0, 0, 0], ["Ir", "2a", 0.2282, 0, 0.5963], ["Si", "2a", 0.4869, 0, 0.4719], ["Si", "2a", 0.7368, 0, 0.109]], "relaxed_in": "r²SCAN", "before_relaxation": {"source": "a calculated one from the Alexandria database", "space_group": "Cm", "cell": {"a": 8.72, "b": 2.91, "c": 4.306, "beta": 104.27}, "sites": [["Ru", "2a", 0, 0, 0], ["Ir", "2a", 0.2287, 0, 0.597], ["Si", "2a", 0.4867, 0, 0.4715], ["Si", "2a", 0.7373, 0, 0.1091]]}}, "values": {"formation_energy_eV_per_atom": -0.595, "energy_above_hull_meV_per_atom": 100, "cohesive_energy_eV_per_atom": 6.28, "band_gap_eV": 0.0, "states_at_fermi_level_per_eV_per_atom": 0.3, "unenhanced_sommerfeld_coefficient_mJ_per_K2_per_mol_of_atoms": 0.7, "density_g_per_cm3": 11.22, "volume_Å3_per_atom": 12.93, "magnetic_order": "none", "formation_energy_with_spin_orbit_eV_per_atom": -0.581, "band_gap_with_spin_orbit_eV": 0.0, "states_at_fermi_level_with_spin_orbit_per_eV_per_atom": 0.31, "dimensions_of_bonding": 3, "is_polar": true, "nearest_neighbours_Å": {"Ir–Si": 2.43, "Ru–Si": 2.44}, "neighbours": {"Ru": "7 Si at 2.44 to 2.65 Å, 4 Ir (1 at 2.81, 1 at 2.92 and 2 at 2.93 Å) and 2 Ru at 2.89 Å", "Ir": "7 Si at 2.43 to 2.61 Å, 4 Ru (1 at 2.81, 1 at 2.92 and 2 at 2.93 Å) and 2 Ir at 2.89 Å", "Si1": "3 Ir (1 at 2.43 and 2 at 2.49 Å), 4 Ru (2 at 2.50 and 2 at 2.65 Å) and 6 Si at 2.75 to 3.03 Å", "Si2": "3 Ru (1 at 2.44 and 2 at 2.46 Å), 4 Ir (2 at 2.55 and 2 at 2.61 Å) and 6 Si at 2.75 to 3.03 Å"}, "lowest_mixture_of_other_formulas": [{"formula": "IrSi", "space_group": "Pnma", "share_of_atoms": 0.5, "formation_energy_eV_per_atom": -0.731, "structure_is_from": "the Materials Project"}, {"formula": "RuSi", "space_group": "P2_13", "share_of_atoms": 0.5, "formation_energy_eV_per_atom": -0.66, "structure_is_from": "the Materials Project"}], "energy_above_that_mixture_meV_per_atom": 100}, "notes_on_the_results": {"notes": ["No lower state came from starting with parallel spins."]}, "run_times": {"relaxation_and_ground_state": ["The learned potential PET-MAD, first guess at the structure, which DFT may not use (4 atoms): 12 s on 4 vCPUs (AMD EPYC).", "Our DFT code, r²SCAN single point, 4 runs (4 atoms): from 11 s (640 k-points, light settings) to 21 s (640 k-points, spin-polarised, light settings) on 4 vCPUs (Intel Xeon), summing to 64 s.", "Our DFT code, r²SCAN relaxation, 2 runs (4 atoms): 16 s (800 k-points, 7 steps) and 39 s (4,680 k-points, 6 steps) on 16 vCPUs (Intel Xeon).", "Our DFT code, r²SCAN single point with band energies (4 atoms, 972 k-points, bands at 1,214 k-points): 18 s on 16 vCPUs (Intel Xeon).", "Our DFT code, r²SCAN single point with density of states (4 atoms, 3,087 k-points): 19 s on 16 vCPUs (Intel Xeon).", "Our DFT code, r²SCAN+SOC single point with density of states (4 atoms, 3,087 k-points): 48 s on 16 vCPUs (Intel Xeon).", "Together these used 42 vCPU-minutes."]}}